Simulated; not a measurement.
{"formula": "Ge2SiO6", "space_group": "C2/c", "property": "vacancy", "of": {"defect": "Ge vacancy", "charge": 0}, "method": {"name": "r²SCAN supercell, relaxed in a fixed cell", "program": "dft", "known_error": "In 25 pure metals the vacancy's energy was 0.3 eV from the measured one on average and up to 1.1 eV off, and five vacancies other than O's in compounds with a gap were 0.2 to 1.1 eV too low; no alloy or metallic compound was checked, and of magnetic compounds only two oxides, whose O vacancies were 0.3 and 0.9 eV too high."}, "notes": ["Only the neutral defect was calculated, though in a crystal with a gap a charged one may cost less.", "The remaining notes are on the crystal's structure and ground state.", "The crystal's structure is within 0.1 Å of space group Ibam.", "The gap in r²SCAN is typically 20 to 30% too narrow, by our tests."], "structure": {"cell": {"a": 10.689, "b": 11.198, "c": 5.162, "beta": 118.77}, "sites": [["Ge", "8f", 0.2495, 0.0839, 0.378], ["Si", "4e", 0, 0.2509, 0.25], ["O", "8f", 0.0983, 0.3329, 0.537], ["O", "8f", 0.0989, 0.169, 0.1604], ["O", "8f", 0.2485, 0.0496, 0.7076]], "relaxed_in": "r²SCAN", "starting_structure": "a calculated one from the Alexandria database"}, "values": {"formation_energy_with_its_atom_put_in_its_element_eV": null, "element_as": null, "change_of_net_moment_muB": null}, "ground_state": {"method": "r²SCAN", "program": "dft", "energy_above_hull_meV_per_atom": 76, "magnetic_order": "none"}, "notes_on_the_results": {"notes": ["Its energy isn't settled. Of the 35 atoms over 5.1 Å away, it moves 3 by more than the 0.5 Å that is allowed. The largest such move is O's 1.40 Å, so the supercell may be too small for it, or the crystal unstable. In a supercell of 72 atoms that repeats every 10.6 Å, the calculation gave 9.96 eV for the vacancy, against Ge (space group Fd-3m). A lone vacancy's energy in this crystal may be very different, so nothing here counts as a value. A learned potential (PET-OMat) gave DFT its first guess. Ten further starting structures for DFT had a new bond or two between the vacancy's anions, or one anion moved into the empty site. Those gave no clearly lower form."]}, "run_times": {"this_property": ["The learned potential PET-OMat, relaxations of a supercell with a vacancy (71 atoms, 1 defect position): 2.2 min on 16 vCPUs (Intel Xeon).", "r²SCAN relaxation in a fixed cell, 17 runs (6 k-points): from 32 s (71 atoms, 13 steps) to 1.8 min (71 atoms, 19 steps) on 16 vCPUs (AMD EPYC), summing to 16 min.", "r²SCAN single point, 31 runs: from 14 s (71 atoms, 6 k-points) to 38 s (71 atoms, 6 k-points, spin-polarised) on 16 vCPUs (AMD EPYC), summing to 13 min.", "r²SCAN single point, 2 runs (18 atoms): 8 s (24 k-points) and 11 s (72 k-points) on 4 vCPUs (AMD EPYC).", "Together these used 8.3 vCPU-hours.", "Its runs, timed or not, include those on the perfect crystal, but not any shared ones behind its element's energy."]}}